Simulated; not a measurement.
{"formula": "Tl3Mn2HfSe6", "space_group": "C2/m", "property": "magnetic ground state among collinear orders", "method": {"name": "r²SCAN+rVV10", "program": "dft", "known_error": "On metals of V to Ni other than oxides and halides in our tests, it told rightly whether a magnet has a net moment or is an antiferromagnet in 82 of 96, made strong magnets' net moments 14% too large on average, and gave moments to 13 of 22 that have no magnetic order. Its competing phases and elements may have used any of our builds. Put on one zero, their energies agreed within 0.13 meV per atom in nine of ten, but about one magnetic run in fifty ended in another state."}, "notes": ["The moments are spins alone, and a site's is that within a sphere whose radius is about 0.4 of its atom's shortest bond.", "The values with spin–orbit coupling rest on a further run, with no atom moved and the spins started along c. All the others leave it out.", "The polarisation is averaged over about 0.1 eV.", "Moments that are too large can reverse the polarisation's sign, as they do in iron.", "In our tests, without rVV10, r²SCAN made most magnetic metals' net moments too large, a few by over half. A weak moment can be several times too large, and even a large one may not be real.", "Without a U, r²SCAN+rVV10 can turn an insulating sulfide or selenide with moments into a metal, as r²SCAN did GaV₄S₈ in our tests, though most such metals had no gap in HSE06 either."], "caution": "Some of these results are doubtful; see the notes after them.", "values": {"magnetic_order": "ferromagnetic", "kind_of_order_is_decided_in_this_method": true, "net_moment_μB_per_formula_unit": 9.13, "magnetisation_T": 0.36, "site_moments_μB": {"Mn": 4.26, "Hf": 0.05}, "spin_polarisation_at_fermi_level_percent": 89, "with_spin_orbit": {"sizes_of_spin_moments_μB": {"Mn": 4.26}, "net_spin_moment_μB_per_formula_unit": 9.14}, "without_it_on_the_same_k_points": {"sizes_of_spin_moments_μB": {"Mn": 4.27}, "net_spin_moment_μB_per_formula_unit": 9.15}, "list_of_orders": [{"order": "parallel spins", "energy_meV_per_magnetic_atom": 0}, {"order": "spins opposed in none of the Mn–Mn pairs at 3.88 Å, none at 3.90 Å and half at 7.84 Å", "energy_meV_per_magnetic_atom": 16.8}, {"order": "spins opposed in all of the Mn–Mn pairs at 3.88 Å, none at 3.90 Å and none at 7.84 Å", "energy_meV_per_magnetic_atom": 22}, {"order": "spins opposed in half of the Mn–Mn pairs at 3.88 Å, none at 3.90 Å and all at 7.84 Å", "energy_meV_per_magnetic_atom": 25}]}, "structure": {"cell": {"a": 6.73, "b": 11.673, "c": 7.846, "beta": 106.51}, "sites": [["Tl", "2a", 0, 0, 0], ["Tl", "4g", 0, 0.3356, 0], ["Mn", "4h", 0, 0.167, 0.5], ["Hf", "2d", 0, 0.5, 0.5], ["Se", "4i", 0.2314, 0, 0.6945], ["Se", "8j", 0.2315, 0.3333, 0.6946]], "relaxed_in": "r²SCAN+rVV10", "starting_structure": "a calculated one from the Alexandria database"}, "ground_state": {"method": "r²SCAN+rVV10", "program": "dft", "energy_above_hull_meV_per_atom": 16}, "notes_on_the_results": {"notes": ["By their coarse meshes of k-points, the list's energies can be several meV off.", "This is the lowest state found from 13 collinear starts. The list's distances and energies, per Mn, are from rougher runs with fewer k-points, on the structure relaxed from parallel spins. With the two compared states relaxed and with the full k-points, the best other state of short period (spins opposed in all of the pairs at 3.88 Å, none at 3.90 Å and none at 7.84 Å) lies 22 meV per Mn higher. An order that turns over less often, as with two layers up and two down, or unevenly, as with one spin in four, lies closer to parallel spins, at +16.1 meV per Mn with the full k-points, but isn't counted as the best other state. The list leaves out further states, from +31 up.", "The ground state's Fermi level lies about 0.6 eV below a gap of about 0.6 eV, with 1 hole between them for every 12 atoms."]}}